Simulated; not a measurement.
{"step": "NH3* → NH2* + H*", "covered_by": "CH2CHCH2*, 3 in the cell, or 2.9 a nm²", "face": "Ru(0001)", "about": "Part of a network of reactions for the thermal atomic layer deposition of Ru on itself. The slab was cut from the crystal at rev-vdW-DF2's lattice (a = 2.711, c = 4.276 Å), and is 6.4 Å thick, with its lowest 50% of atoms held. In rev-vdW-DF2's tests of this slab with Cl, CO and an adatom, a finer k-mesh than the energies' moved an energy of adsorption by up to 0.01 eV (0.5%), a wider cell (where the site was the same) by 0.01 eV (0.6%), and more held layers by 0.07 eV (3.3%), where the percentages are of those energies' mean size.", "method": "Plane-wave PAW DFT in our DFT code. rev-vdW-DF2 made the structures and vibrations, from starts that learned potentials proposed, and r²SCAN+rVV10, optB88-vdW and RPBE are single points on those structures. optB88-vdW is close kin to rev-vdW-DF2, so their agreement shows little. RPBE has no dispersion, so it binds large fragments too weakly, to the slab and to each other. A star marks what is adsorbed. Energies are electronic, with no zero-point energy unless they say so. PET-MAD ran with D3 dispersion. The slab is Ru64, with its lowest 32 atoms held, in a cell of 1.02 nm² by 22.5 Å, with a dipole correction. Its k-mesh is 2×2 shifted for structures and 3×3 shifted for energies, which are extrapolated from a Gaussian smearing of 0.2 eV. Each energy had a search for lower electronic states. rev-vdW-DF2's also tested for a magnet, and the other methods have spin only where it found one. In a bond or a structure the slab's atoms are marked (s) and the layer's (l), and z is from the slab's highest atom under the layer alone. Atoms count as bonded within 1.22 times the sum of their covalent radii plus 0.1 Å, and hollows of different stacking aren't told apart. Wavenumbers are with the slab held still, so by the reduced mass the stretch of a bond to one of its atoms is too low, by up to about half where that atom is much the lighter. The layer is held still too, so the stretch of a heavy atom's bond to one of its light atoms can be several times too low. The layer's copies are spectators, and whatever the equation names is added to them. Every structure has that same count, which stay whole on the slab but are arranged anew, and its energy is taken against the layer alone, as its own search arranged it, which needn't be the lowest way. What is added can squeeze the spectators into the rest of a small cell, which can cost more than on a wide face at this coverage. Only a metal atom that is added, bare or in a complex, may bond to spectators, and not if one of its ligands is their like. Any other bond to one counts as another species, and so as another step. Whether such a layer would form, or last at a process's temperature, isn't tested here. Each reactant and product is at its lowest found, in a cell of its own with the whole layer.", "the_layer_alone_in_rev-vdW-DF2": {"copies_by_their_bonds": {"C to 1 Ru (×3)": 2, "C to 1 Ru; C to 2 Ru (×2)": 1}}, "search": "The learned potential PET-MAD began 18 scans and 40 guesses with the bonds half made, tried tops in 64 further arrangements of the spectators, and refined the lowest. DFT tried 3 of its lowest paths, and a lower one may exist. Moves between sites, of the spectators too, are taken to be faster than the step.", "known_errors": ["Against 15 barriers of small molecules on Ru, Rh, Ir and NiAl, derived from measurements (three are those of functionals that match molecular beams, one of them RPBE), the mean absolute error was 0.41 eV (46% of the mean size) in rev-vdW-DF2, 0.50 (55%) in r²SCAN+rVV10, 0.35 (39%) in optB88-vdW and 0.16 (18%) in RPBE. On average rev-vdW-DF2 put the 7 from the gas 0.56 eV (77%) too low, the 5 splittings on the surface 0.29 eV (31%) too low and the 3 recombinations 0.28 eV (22%) too high. In rev-vdW-DF2, 29 differences between them of over 0.2 eV (0.87 on average) were 58% off, and 86% had the right sign. So rev-vdW-DF2 missed our pass mark (0.2 eV and 25%, with differences under 50% off and 85% right in sign). RPBE met it. Trends between faces are barely tested. No measured case had a halogen, a precursor or a large ligand, or was on Mo or a silicide.", "That check is of clean faces. Among spectators only two values were checked, water's binding among O on Ru and CO's barrier to burning among O on Rh (with 0.44 of a layer, against the measured 0.5), and the mean absolute error was 0.18 eV (20% of the mean size) in rev-vdW-DF2, 0.33 (37%) in r²SCAN+rVV10, 0.18 (21%) in optB88-vdW and 0.27 (30%) in RPBE. These are too few for a pass.", "A lower arrangement may exist. A fragment that is no step's reactant has seldom had such a start.", "Of 161 random states and tops on covered faces, a search twice as long from another seed found one lower by over 0.1 eV for 29 (18%), by 1.12 eV at most, and only a higher one for 25. It found one for 1 of the 2 that had none.", "In 14 random cases with no spin in the narrower cells, VASP's r²SCAN+rVV10 gave the saddles' heights over their two ends within 0.008 eV of this program's on average (1.0% of their mean size), and 0.04 eV at worst."], "outcome": "The top is a saddle that was converged on DFT's forces, with a negative curvature along its mode. DFT relaxations from its two sides gave the structures before and after it. Those could stop at 0.05 eV/Å, so either may be a shelf and no true minimum.", "top_above_the_reactants_eV": {"covered": {"rev-vdW-DF2": 0.97, "r²SCAN+rVV10": 1.01, "optB88-vdW": 1.08, "RPBE": 1.16, "range": "0.19 eV, 18% of their mean size (0.11 eV without RPBE)"}, "clean": {"rev-vdW-DF2": 1.21, "r²SCAN+rVV10": 1.24, "optB88-vdW": 1.27, "RPBE": 1.36}}, "top_above_the_free_molecule_eV": {"covered": {"rev-vdW-DF2": 0.29, "r²SCAN+rVV10": 0.22, "optB88-vdW": 0.37, "RPBE": 1.12, "range": "0.90 eV, 180% of their mean size (0.15 eV without RPBE)", "signs": "agree"}, "clean": {"rev-vdW-DF2": 0.03, "r²SCAN+rVV10": -0.06, "optB88-vdW": 0.1, "RPBE": 0.72}}, "top_above_the_products_eV": {"covered": {"rev-vdW-DF2": 1.49, "r²SCAN+rVV10": 1.63, "optB88-vdW": 1.45, "RPBE": 1.31, "range": "0.32 eV, 22% of their mean size (0.18 eV without RPBE)"}, "clean": {"rev-vdW-DF2": 1.39, "r²SCAN+rVV10": 1.48, "optB88-vdW": 1.39, "RPBE": 1.38}}, "reaction_energy_eV": {"covered": {"rev-vdW-DF2": -0.52, "r²SCAN+rVV10": -0.62, "optB88-vdW": -0.37, "RPBE": -0.15, "range": "0.47 eV, 113% of their mean size (0.25 eV without RPBE)", "signs": "agree"}, "clean": {"rev-vdW-DF2": -0.18, "r²SCAN+rVV10": -0.24, "optB88-vdW": -0.12, "RPBE": -0.01}}, "rise_of_the_top_from_the_clean_face_eV": {"rev-vdW-DF2": 0.26, "r²SCAN+rVV10": 0.28, "optB88-vdW": 0.27, "RPBE": 0.4, "range": "0.14 eV, 46% of their mean size (0.02 eV without RPBE)", "signs": "agree"}, "rates": {"about": "By transition-state theory, at kT/h over the highest in free energy of the top and the two sides, with no tunnelling, diffusion or count of equivalent paths. Where two fragments meet, a constant is per site, and is to be multiplied by both coverages. The adsorbate's atoms vibrate harmonically on a rigid slab, with imaginary modes and those under 50 cm⁻¹ raised to that, which understates the entropy of what is loosely bound. They leave out the layer's own vibrations and the entropy of its arrangements.", "°C": [200, 300, 400], "forward": {"rev-vdW-DF2_zero_point_change_to_the_top_eV": -0.28, "rev-vdW-DF2_prefactor_over_the_top_at_300_°C_per_s": "1.3e+13", "log10_rate_constant_per_s": {"rev-vdW-DF2": [5.7, 7.1, 8.1], "r²SCAN+rVV10": [5.3, 6.7, 7.8], "optB88-vdW": [4.5, 6.1, 7.2], "RPBE": [3.7, 5.4, 6.6], "range": [2.0, 1.7, 1.5], "range_without_RPBE": [1.2, 1.0, 0.9]}}, "backward": {"rev-vdW-DF2_zero_point_change_to_the_top_eV": -0.11, "rev-vdW-DF2_prefactor_over_the_top_at_300_°C_per_s": "3.9e+13", "log10_rate_constant_per_s": {"rev-vdW-DF2": [-1.2, 1.5, 3.4], "r²SCAN+rVV10": [-2.7, 0.2, 2.3], "optB88-vdW": [-0.8, 1.8, 3.6], "RPBE": [0.7, 3.0, 4.7], "range": [3.4, 2.8, 2.4], "range_without_RPBE": [1.9, 1.6, 1.3]}}, "from_the_gas": {"about": "Of an ideal gas that is trapped at every collision, and then either leaves or takes this step, on 15 sites a nm². It assumes a free way to where the path begins, which may be a ready hole in the layer, so the real chance may be orders of magnitude lower.", "collisions_per_site_and_s_at_10_Pa": [20000.0, 18000.0, 16000.0], "log10_chance_per_collision_if_the_way_in_is_free": {"rev-vdW-DF2": [-4.2, -3.9, -3.6], "r²SCAN+rVV10": [-3.5, -3.2, -3.0], "optB88-vdW": [-5.1, -4.6, -4.2], "RPBE": [-13.0, -11.2, -9.8], "range": [9.5, 8.0, 6.8], "range_without_RPBE": [1.6, 1.4, 1.2]}}}, "in_rev-vdW-DF2": {"apart": {"NH3*": "N to 1 Ru", "H*": "H to 3 Ru", "NH2*": "N to 2 Ru"}, "along_the_path": {"before": {"eV_against_the_top_on_the_structures_mesh": -1.03, "parting_N1–H4_Å": 1.02, "bonded": "N to 1 Ru"}, "top": {"eV_against_the_top_on_the_structures_mesh": 0.0, "parting_N1–H4_Å": 1.55, "bonded": "N to 1 Ru; H to 2 Ru"}, "after": {"eV_against_the_top_on_the_structures_mesh": -1.08, "parting_N1–H4_Å": 2.43, "bonded": "N to 2 Ru; H to 3 Ru"}}, "at_the_top": {"bonds_to_the_slab_Å": {"N1–Ru(s)": [2.09], "H4–Ru(s)": [1.9, 1.98]}, "own_bonds_Å": {"N1–H2": 1.02, "N1–H3": 1.02}, "bader_charge_e": -0.31, "bader_charges_e": {"N1": -1.02, "H2": 0.34, "H3": 0.34, "H4": 0.02}, "work_function_eV": {"the_layer_alone": 3.92, "with_it": 3.72}, "wavenumbers_cm-1": "1083i 146 158 338 382 459 600 678 885 1454 3351 3468", "to_the_nearest_spectators_Å": ["H2–H(l) 2.35", "H4–H(l) 2.45", "N1–H(l) 2.69"], "structure_Å": "N1 0.00 0.00 2.03; H2 0.45 0.71 2.60; H3 -0.52 -0.66 2.61; H4 -1.15 0.65 1.22; Ru(s) 0.41 -0.29 0.00; Ru(s) -0.98 2.05 -0.06; Ru(s) -2.31 -0.31 -0.06; H(l) 1.85 2.52 2.05; H(l) -3.02 1.40 2.61; H(l) 1.84 -1.87 2.62"}}, "doubts": ["The barrier to getting through the layer from the gas has no estimate here, and may be what limits this step."], "run_times": ["a search for a fragment's layers with the learned potential PET-MAD (136 atoms): 3,846 s on 16 vCPUs (AMD EPYC).", "anneals by molecular dynamics, and relaxations with a learned potential, and not DFT (88 atoms): 125 s on one shared H100.", "relaxations with a learned potential, and not DFT (88 atoms): 2 s on one shared H100.", "rev-vdW-DF2 relaxation of a slab in our DFT code, 4 runs (88 atoms): 64 to 194 s each on 16 vCPUs (AMD EPYC).", "rev-vdW-DF2 single point on a slab in our DFT code, with a search for lower electronic states, 4 runs (88 to 92 atoms): 33 to 490 s each on 16 vCPUs (AMD EPYC, Intel Xeon).", "a search for a fragment's poses with the learned potential PET-MAD (68 atoms): 71 s on 16 vCPUs (AMD EPYC).", "a search for a step's saddles with the learned potential PET-MAD, 2 runs (68 to 92 atoms): 505 to 839 s each on 16 vCPUs (AMD EPYC, Intel Xeon).", "a search for a fragment's poses among spectators with the learned potential PET-MAD (92 atoms): 326 s on 16 vCPUs (Intel Xeon).", "rev-vdW-DF2 search for a saddle and its ends in our DFT code, with the learned potential PET-MAD choosing the steps (92 atoms): 1,514 s on 16 vCPUs (Intel Xeon).", "r²SCAN+rVV10 single point on a slab in our DFT code, with a search for lower electronic states, 2 runs (88 to 92 atoms): 179 to 270 s each on 16 vCPUs (Intel Xeon).", "optB88-vdW single point on a slab in our DFT code, with a search for lower electronic states, 2 runs (88 to 92 atoms): 104 to 106 s each on 16 vCPUs (Intel Xeon).", "RPBE single point on a slab in our DFT code, with a search for lower electronic states, 2 runs (88 to 92 atoms): 48 to 78 s each on 16 vCPUs (AMD EPYC, Intel Xeon).", "rev-vdW-DF2 force constants of an adsorbate by finite differences in our DFT code (92 atoms): 964 s on 16 vCPUs (Intel Xeon)."]}